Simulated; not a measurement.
{"formula": "SrBPO5", "space_group": "P3_121", "property": "Seebeck coefficient against doping and temperature", "of": {"carriers": "holes"}, "method": {"name": "Boltzmann equation at a constant relaxation time, on r²SCAN's bands with spin–orbit coupling", "program": "The DFT code and BoltzTraP2 26.3.1"}, "notes": ["BoltzTraP2 interpolated the bands from 110 k-points that symmetry leaves distinct, and misses further points near the edges by about 1 meV.", "Each mass is that of one parabolic band with as many holes and the same conductivity or Seebeck coefficient.", "While one sign of carrier conducts, the coefficient depends on how the relaxation time changes with energy, and not on its length. The second set of values has scattering in proportion to the density of states, which in doped crystals missed measurements by more, nearly always falling short, and sometimes had the wrong sign.", "The highest power factor is sought among the dopings of 10¹⁷ to 10²¹ per cm³ that give the coefficient the carriers' own sign, and leave the Fermi level within 0.5 eV of the gap.", "Doping only moves the Fermi level in the static crystal's bands, which is crude at 10²¹ per cm³. Phonon drag and polarons are left out, and whether the crystal can be so doped or so heated isn't calculated.", "The remaining notes are on the crystal's structure and ground state.", "The gap in r²SCAN is typically 20 to 30% too narrow, by our tests."], "caution": "Some of these results are doubtful; see the notes after them.", "structure": {"cell": {"a": 6.864, "c": 6.823}, "sites": [["Sr", "3a", 0.3936, 0, "1/3"], ["B", "3a", 0.9013, 0, "1/3"], ["P", "3b", 0.4047, 0, "5/6"], ["O", "3b", 0.9557, 0, "5/6"], ["O", "6c", 0.1381, 0.5869, 0.3119], ["O", "6c", 0.1498, 0.3373, 0.0387]], "relaxed_in": "r²SCAN", "starting_structure": "a measured one from the Crystallography Open Database"}, "values": {"net_doping_per_cm3": [1e+18, 1e+19, 1e+20, 1e+21], "seebeck_coefficient_microvolt_per_K": {"300 K": [643, 446, 256, 89], "600 K": [717, 518, 321, 121], "900 K": [739, 541, 342, 136]}, "seebeck_coefficient_with_scattering_by_density_of_states_microvolt_per_K": {"300 K": [568, 372, 192, 105], "600 K": [699, 501, 309, 138], "900 K": [741, 542, 345, 148]}, "seebeck_coefficient_by_axis_microvolt_per_K": {"a": {"300 K": [577, 379, 185, 4], "600 K": [639, 440, 242, 45], "900 K": [673, 474, 276, 80]}, "c": {"300 K": [653, 455, 265, 93], "600 K": [722, 524, 326, 124], "900 K": [743, 544, 345, 138]}}, "conductivity_over_relaxation_time_1e18_per_ohm_m_s": {"300 K": [0.017, 0.17, 1.7, 16], "600 K": [0.016, 0.16, 1.6, 15], "900 K": [0.014, 0.14, 1.4, 13]}, "conductivity_over_relaxation_time_by_axis_1e18_per_ohm_m_s": {"a": {"300 K": [0.0033, 0.033, 0.29, 1.0], "600 K": [0.0016, 0.016, 0.15, 0.78], "900 K": [0.0011, 0.011, 0.1, 0.62]}, "c": {"300 K": [0.045, 0.45, 4.5, 45], "600 K": [0.044, 0.44, 4.4, 42], "900 K": [0.041, 0.41, 4.1, 39]}}, "fermi_level_below_the_valence_band_top_eV": {"300 K": [-0.12, -0.06, 0.0, 0.1], "600 K": [-0.31, -0.19, -0.07, 0.09], "900 K": [-0.51, -0.33, -0.14, 0.07]}, "conductivity_mass_in_electron_masses": {"300 K": [1.6, 1.6, 1.7, 1.8], "600 K": [1.8, 1.8, 1.8, 1.9], "900 K": [2.0, 2.0, 2.0, 2.1]}, "seebeck_mass_in_electron_masses": {"300 K": [3.2, 3.2, 3.3, 3.1], "600 K": [2.8, 2.8, 2.8, 2.3], "900 K": [2.2, 2.2, 2.2, 1.8]}, "highest_power_factor_over_relaxation_time_1e10_W_per_m_K2_s": {"300 K": 16, "600 K": 25, "900 K": 28}, "doping_at_that_power_factor_per_cm3": {"300 K": 5e+20, "600 K": 5e+20, "900 K": 6e+20}, "seebeck_coefficient_at_that_power_factor_microvolt_per_K": {"300 K": 145, "600 K": 179, "900 K": 190}, "gap_of_these_bands_eV": 6.28}, "ground_state": {"method": "r²SCAN", "program": "dft", "energy_above_hull_meV_per_atom": 0, "magnetic_order": "none"}, "notes_on_the_results": {"notes": ["The bands have a gap of 6.28 eV, against a gap of 6.28 eV without spin–orbit coupling.", "Within 0.3 eV of their top, the valence bands have maxima at Γ (one valley).", "The values without an axis are for grains of all orientations side by side. It can conduct under 5% as well in the plane of a and b as it does at best, so the coefficient there is of little use."], "on_the_method": {"known_error": "In our only tests with gaps over 1 eV in r²SCAN, on three oxides and TiCoSb, whose gaps reach 2.2 eV, it fell short of all 14 measured coefficients, typically by a third."}}, "run_times": {"this_property": ["r²SCAN+SOC single point with band energies, 3 runs (24 atoms, 48 k-points): from 40 s (bands at 24 k-points) to 72 s (bands at 79 k-points) on 16 vCPUs (AMD EPYC), summing to 2.6 min.", "BoltzTraP2, band interpolation and Boltzmann transport (24 atoms, 18 bands, 110 irreducible k-points): 4 s on 4 vCPUs (AMD EPYC).", "BoltzTraP2, band interpolation and search for valleys (24 atoms, 18 bands, 110 irreducible k-points): 2 s on 4 vCPUs (AMD EPYC).", "Together these used 43 vCPU-minutes."]}}